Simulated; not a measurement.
{"formula": "C7H5BrN2", "space_group": "P2_1/c", "property": "refractive index and optical absorption", "method": {"name": "r²SCAN+rVV10 by independent particles, moved to HSE06's gap, without excitons, local fields, phonons or spin–orbit coupling", "program": "dft", "known_error": "In our tests on three crystals of molecules or rare-gas atoms the refractive index was 6 to 9% too high, partly because their relaxed cells are denser than the measured ones."}, "notes": ["Local fields, which are strong in a molecule or a molecular ion, would lower the index most along its bonds, and can halve the birefringence.", "The onsets rest on HSE06's gap, which is too narrow in such crystals, and leave out excitons, which lower a real edge and so take back much of that error, or reverse it. In our two tests, that gap lay 0.3 and 0.4 eV above the measured edge of absorption.", "Coordinates of k are in the reciprocal axes of the conventional cell.", "The remaining notes are on the crystal's structure and ground state.", "In a crystal of molecules, the gap in r²SCAN+rVV10 was typically 35 to 45% narrower than by G₀W₀ in our tests."], "values": {"refractive_index_at_long_wavelengths": 1.89, "electronic_permittivity": 3.57, "refractive_index_at_589_nm": 1.96, "refractive_index_at_589_nm_by_polarisation": {"along b": 1.66, "at 7° from c": 1.88, "nearly perpendicular to the bc plane": 2.29}, "birefringence_at_long_wavelengths": 0.538, "birefringence_at_589_nm": 0.629, "abbe_number": 17, "onset_of_direct_absorption_at_1_per_μm_eV": 4.04, "onset_above_band_gap_eV": 0.06, "onset_of_direct_absorption_at_10_per_μm_eV": 4.1, "direct_absorption_at_589_nm_per_μm": 0, "efficiency_of_an_ideal_solar_cell_0.5_μm_thick_by_direct_absorption_percent": 0.0}, "structure": {"cell": {"a": 8.861, "b": 13.166, "c": 5.741, "beta": 103.55}, "sites": [["C", "4e", 0.0492, 0.0943, 0.296], ["C", "4e", 0.0538, 0.1435, 0.5188], ["C", "4e", 0.1028, 0.6558, 0.9645], ["C", "4e", 0.1931, 0.6136, 0.1686], ["C", "4e", 0.1996, 0.1627, 0.6669], ["C", "4e", 0.3101, 0.0888, 0.3553], ["C", "4e", 0.3264, 0.1341, 0.5802], ["H", "4e", 0.1389, 0.5314, 0.4622], ["H", "4e", 0.1434, 0.6902, 0.8197], ["H", "4e", 0.2135, 0.1965, 0.8425], ["H", "4e", 0.3177, 0.6063, 0.2219], ["H", "4e", 0.4114, 0.0677, 0.2908], ["N", "4e", 0.1025, 0.5778, 0.315], ["N", "4e", 0.1717, 0.0677, 0.213], ["Br", "4e", 0.4704, 0.655, 0.7261]], "relaxed_in": "r²SCAN+rVV10", "starting_structure": "a measured one from the Crystallography Open Database"}, "ground_state": {"method": "r²SCAN+rVV10", "program": "dft", "energy_above_hull_meV_per_atom": 296, "magnetic_order": "none"}, "notes_on_the_results": {"notes": ["Every transition is moved up by 0.76 eV, which makes the least direct gap 4.00 eV, as in HSE06. That is also its band gap, to within 0.02 eV.", "The transition across r²SCAN+rVV10's least direct gap, at a point near k = (0.28, 0.08, 0.41), is weak: its Kane energy 2|p|²/m is 0.03 eV, as a mean over polarisations. The first transition at that point whose mean Kane energy is 1 eV or more lies 0.22 eV higher.", "The polarisations' onsets lie close together: their spread, from where one reaches 1 per μm to where all do, is 0.05 eV.", "Up to 11 eV, the mean ε₂, smoothed by 0.1 eV, has peaks of 5.3 at 4.5 eV, 5.0 at 5.8 eV, 2.4 at 7.2 eV and 4.1 at 9.5 eV."]}, "run_times": {"this_property": ["HSE06 single point with band energies (60 atoms, 12 k-points, bands at 9 k-points): 40 s on 32 vCPUs (Intel Xeon).", "r²SCAN+rVV10 single point with independent-particle optics (60 atoms, 36 k-points, 18-point k-mesh for the optics, 252 bands, k·p interpolation between the k-points): 51 s on 16 vCPUs (Intel Xeon).", "r²SCAN+rVV10 single point with independent-particle optics (60 atoms, 36 k-points, 1 k-point for the optics, 86 empty bands): 36 s on 16 vCPUs (Intel Xeon).", "Together these used 45 vCPU-minutes."]}}